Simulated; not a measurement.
{"formula": "La10Si8O3", "space_group": "P6/mmm", "property": "surface energy and work function", "of": {"face": "(1 1 -2 0)", "terminations": ["half a plane of Si, with 2 La at 0.84 Å beneath it as cut", "half a plane of Si, with La4Si2O at 1.19 Å beneath it as cut"]}, "method": {"name": "r²SCAN on a slab", "program": "dft", "known_error": "In our r²SCAN tests, work functions were 0.2 eV too low on average and up to 0.7 (37 faces of 16 crystals), and five elements' mean surface energies within 21% of measurement; compounds' are untested."}, "notes": ["The surface stress is rough: in our test on one face of a metal, it went from 0.8 to 1.9 N/m with the mesh and the thickness.", "The cut leaves half of one plane on each side, and a face that ends in a whole plane can have very different values.", "The cut breaks 18.0 La–Si (3.10 to 3.34 Å), 13.5 La–La (3.69 to 3.99 Å), 4.5 La–O (2.85 Å) and 2.2 Si–Si (2.39 Å) bonds per nm², for the two new faces together.", "The slab's two sides differ, so its energy and stress are their means, and any pair of numbers is in the order of the terminations.", "The slab is bare and stoichiometric. A learned potential (PET-OMat) chose its cut and starting positions, from which r²SCAN relaxed it, with its middle held. A reconstruction may have been missed, and no other thickness was tried."], "values": {"mean_surface_energy_J_per_m2": 1.01, "work_function_eV": [3.1, 3.31], "mean_tensile_surface_stress_averaged_over_directions_N_per_m": 1.2, "outer_atoms_move_out_from_slab_middle_A": [{"Si": -0.31}, {"Si": -0.11}]}, "structure": {"cell": {"a": 10.981, "c": 4.679}, "sites": [["La", "1a", 0, 0, 0], ["La", "3g", 0.5, 0, 0.5], ["La", "6l", 0.2097, 0.4194, 0], ["Si", "2d", "1/3", "2/3", 0.5], ["Si", "6k", 0.2173, 0, 0.5], ["O", "3f", 0.5, 0, 0]], "relaxed_in": "r²SCAN", "starting_structure": "a measured one from the Crystallography Open Database", "slab": {"atoms": 84, "thickness_A": 11.0, "surface_cell": {"a": 9.36, "b": 19.02, "gamma": 90.0}}}, "ground_state": {"method": "r²SCAN", "program": "dft", "energy_above_hull_meV_per_atom": 8, "magnetic_order": "none"}, "notes_on_the_results": {"notes": ["Another cut of this face gives 1.17 J/m², as the mean of its two sides."]}, "run_times": {"this_property": ["The learned potential PET-OMat, first guess at the structure, which DFT may not use (21 atoms): 11 s on 4 vCPUs (AMD EPYC).", "The learned potential PET-OMat, screening and relaxations of candidate slabs, 3 runs (at most 112 atoms): from 60 s (1 face) to 2.8 min (8 faces) on 16 vCPUs (Intel Xeon), summing to 5.8 min.", "r²SCAN relaxation in a fixed cell, 4 runs (cell with vacuum): from 9.6 min (42 atoms, 16 k-points, 7 steps) to 58 min (84 atoms, 8 k-points, 8 steps) on 16 vCPUs (AMD EPYC), summing to 1.7 h.", "r²SCAN single point, 8 runs: from 18 s (21 atoms, 350 k-points) to 9.8 min (84 atoms, 18 k-points, cell with vacuum) on 16 vCPUs (AMD EPYC), summing to 22 min.", "Together these used 35 vCPU-hours.", "These runs were for 4 cuts of its faces together."]}}